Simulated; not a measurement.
{"formula": "Sr3Pd4Zn2", "space_group": "C2/m", "property": "plasma frequency and Fermi velocity", "method": {"name": "r²SCAN", "program": "The DFT code and BoltzTraP2 26.3.1", "known_error": "In our tests on 28 metals, its plasma frequencies missed the measured ones by 13% in the median and were mostly too high, most of all in the magnets Fe and FeSn, at 1.7 and 2.6 times the measured."}, "notes": ["BoltzTraP2 interpolated the bands from 2101 irreducible k-points. The sums over the Fermi surface are at 300 K, without spin–orbit coupling. The plasma frequency is Drude's, unscreened. All electrons are taken to have one mean free path λ, which isn't calculated. Correlations that make electrons heavier are left out."], "values": {"plasma_frequency_eV": 4.21, "rms_fermi_velocity_1e5_m_per_s": 6.01, "resistivity_times_mean_free_path_1e-16_ohm_m2": 17.9, "lowest_plasma_frequency_eV": 3.35, "highest_plasma_frequency_eV": 5.07, "resistivity_times_mean_free_path_along_best_axis_1e-16_ohm_m2": 13.7, "resistivity_times_mean_free_path_along_worst_axis_1e-16_ohm_m2": 26.4}, "structure": {"cell": {"a": 10.902, "b": 4.378, "c": 8.838, "beta": 100.77}, "sites": [["Sr", "2a", 0, 0, 0], ["Sr", "4i", 0.3788, 0, 0.6186], ["Pd", "4i", 0.0916, 0, 0.6397], ["Pd", "4i", 0.2673, 0, 0.9124], ["Zn", "4i", 0.3191, 0, 0.2154]], "relaxed_in": "r²SCAN", "starting_structure": "a calculated one from the Alexandria database"}, "ground_state": {"method": "r²SCAN", "program": "dft", "energy_above_hull_meV_per_atom": 9, "magnetic_order": "none"}, "notes_on_the_results": {"notes": ["The plasma frequency is 5.07 eV along b, 4.04 at 10° from [101] and 3.35 at 3° from [10−1], with a root mean square of 4.21. On their own k-mesh, these sums have 0.43 states per eV and atom at the Fermi level.", "The resistivity times λ is 13.7 × 10⁻¹⁶ Ω m² along b, 17.7 at 13° from [101] and 26.4 along [10−1], with a harmonic mean of 17.9."]}, "run_times": {"this_property": ["r²SCAN single point with band energies, 8 runs (9 atoms, 225 k-points): from 14 s (bands at 121 k-points) to 32 s (bands at 1,051 k-points) on 16 vCPUs (AMD EPYC), summing to 3.1 min.", "BoltzTraP2, band interpolation and Boltzmann transport, 4 runs (9 atoms, 5 bands): from 4 s (121 irreducible k-points) to 20 s (2,101 irreducible k-points) on 4 vCPUs (AMD EPYC), summing to 34 s.", "Together these used 52 vCPU-minutes."]}}